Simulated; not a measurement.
{"series": "Guests put into the same voids of amorphous Ru₅₀Ti₅₀, in which only the guest changes", "guest": "B", "host": "amorphous Ru₅₀Ti₅₀", "what": "One extra B atom, put in turn into each cell's roomiest void and the roomiest that lies 4.5 Å or more from that, and the lowest way that was found out of the place in which it comes to rest. That can be the site of a host atom, which it has pushed away. These are single hops, often uphill or with neighbours moving too, and not a path across the film.", "method": "Plane-wave PAW DFT in our DFT code, in neutral cells at the host's own lattice, with a Gaussian smearing of 0.1 eV and no vibrational terms. r²SCAN relaxed the atoms to about 0.025 eV/Å, and ran climbing-image elastic bands to 0.06, at the one k-point (¼, ¼, ¼) and without the program's default test that a top has only one unstable direction. Its energies are single points with a search for lower electronic states, on a shifted 2×2×2 mesh, with a smooth cutoff centred on 510 eV, and are extrapolated to no smearing. PBEsol and RPBE have the same structures, scaled to the host's volume in that functional, with no relaxation or search of their own, so a very low barrier can come out negative. They start from r²SCAN's state, or for a foreign guest from V to Ni afresh, with a moment on it.", "search": "The learned potential PET-MAD-S 1.6 let the guest fall, up to six times, to any lower state that it found within 2 Å or behind a barrier under 0.3 eV. It then pulled it in up to 16 directions until it rested in a well 2 Å or more away, and relaxed up to six of those paths. r²SCAN ran up to four of the lowest. From r²SCAN's start, another learned potential then made bands to up to 32 points around the guest, and r²SCAN ran up to three of the lowest. Where r²SCAN met a lower start, both searches proposed again from there, for up to six rounds in all. r²SCAN's lowest band from the last start that moves the guest 1.8 Å or more is given, with any that ends in a well preferred.", "definitions": "The solution energy is the cell's with the guest, less the host's and that of an atom of the guest's element. Where the host relaxed to a lower state once the guest was taken out, that state is the reference (host_settled_by_eV). The barrier is the path's top over its start, and the top over the element is the sum of those two. Any settling of the glass along the path counts in its top and end. Where the guest's resting place includes the chief moves of a still lower state, which the same cell reached once a guest was taken out in another run, that one is the reference (host_settled_in_another_run_by_eV). An element's reference is its crystal, relaxed in each functional: α-rhombohedral B. A rate is (kT/h) exp(−barrier/kT), with that prefactor assumed, for a guest that is already at the start. It ignores the hop back, and so is no rate of diffusion. Neighbours lie within 0.45 Å of the sum of the two covalent radii. Charges and volumes are Bader's, and are null where the program warned of unstable basins at or beside the guest, and for Be, whose charges proved erratic. Moments are Hirshfeld's, and in a host that is otherwise no magnet a small one on the cell alone may be an artefact. atoms_near lists those within 3.6 Å of the guest, by their x, y and z from it in Å. band is at the one k-point, and gives each image's distance of the guest from its start in Å, and its energy in eV. Of the other bands, an unfinished one was usually stopped as too high, so its top is no saddle, and one to no well ends under 0.05 eV below its top. band's_warnings are the program's own codes. estimated_change_at_a_relaxed_volume_eV comes from the pressures and the bulk modulus, and isn't included in any value.", "lab_check": "This missed its check. In 16 scored cases in glasses of metals alone, the main method's mean barrier was on average 48% from the measured activation energy of diffusion (Hahn et al., 1987; Dörner and Mehrer, 1991; Sharma et al., 1994; Faupel et al., 2003; Rigoni et al., 2024), and too low in all, where our mark was 20%. So these single hops' barriers and rates shouldn't be taken for those of long-range diffusion. Changes between guests in one glass were off by a mean of 0.18 eV, or 65% of their measured size, and 8 of the 8 over 0.3 eV had the right sign. Ag's mean barrier in CuZr was 32% over a doubtful measurement that we had set aside beforehand. No solution energy was checked.", "known_errors": "Sites differ, so in nitrides and carbides a case's mean solution energy has a standard error of about 0.24 eV (34% of its typical size), and its mean barrier one of 0.23 eV (18%). In other hosts those are 0.16 eV (26%) and 0.18 eV (16%). A missed path leaves a barrier too high, and a missed site leaves a solution energy too high and usually its barrier too low. A settling of the glass that no run exposed counts as binding, and leaves a solution energy too low. The later rounds of the search lowered the first round's top by over 0.1 eV in 161 of 791 voids. In 5% of hops the motion across the top is chiefly the host's, so the barrier of the guest's own step may differ. In 15 cases, a search twice as hard from another seed moved 90 solution energies by a mean of 0.24 eV (31% of their mean size): 22 down and 14 up by over 0.1 eV, and at worst by 2.0. It moved 88 barriers by a mean of 0.29 eV (22% of their mean size): 22 down and 24 up by over 0.1 eV, and at worst by 2.5. It moved those 15 cases' mean barriers by a mean of 0.16 eV (12% of their mean size). Going from the one k-point to the mesh moved 1309 barriers of voids and vacancies by a mean of 0.05 eV (5% of their mean size), and a 3×3×3 mesh then moved 16 voids' barriers by a mean of 0.02 eV (1% of their mean size). VASP's r²SCAN, on the same structures, differed from 23 barriers by a mean of 0.005 eV (0.5% of their mean size). The test of a top's order left 13 voids' barriers unchanged, 12 of them in metallic glasses. Three more, in trial cells of nitrides, gave no comparison, as the repeat found a lower start. No larger cell was tried.", "the_host": {"cells": "3 periodic cells with no surface, chosen from four or five for a low energy and no strong Bragg peak, though so small a cell can be partly ordered or demixed. Learned potentials quenched them from the melt (NEP89, under 1 GPa, at about 100 K/ps; PET-MAD-S 1.6 at about 100 and 2000 K/ps). The learned PET-MAD-S 1.6 annealed each briefly and kept whichever of 510 or more local disturbances, swaps of unlike atoms among them, lowered it, and r²SCAN relaxed it to about zero stress. Such a glass can still settle further, and a deposited film can be more porous, less pure or crystalline.", "atoms_in_a_cell": {"Ru": 50, "Ti": 50}, "in_r²SCAN_without_spin": {"density_g_cm3": 8.17, "one_cell's_rough_bulk_modulus_GPa": 200, "states_at_the_Fermi_level_per_eV_and_atom": 0.7, "mean_Bader_charges_e": {"Ru": -1.29, "Ti": 1.29}}}, "over_the_voids": {"solution_energy_eV": {"count": 5, "mean": {"PBEsol": -0.8, "RPBE": -0.68}, "r²SCAN's_range": [-1.18, -0.14], "r²SCAN's_standard_error": 0.21, "methods'_agreement_beyond_0.05_eV": {"on_each_member's_sign": {"agree": 5, "disagree": 0}, "on_each_pair's_order": {"agree": 10, "disagree": 0}}}, "barrier_eV": {"count": 5, "mean": {"r²SCAN": 0.79, "PBEsol": 0.89, "RPBE": 0.75}, "r²SCAN's_range": [0.61, 0.96], "r²SCAN's_standard_error": 0.07, "methods'_agreement_beyond_0.05_eV": {"on_each_member's_sign": {"agree": 5, "disagree": 0}, "on_each_pair's_order": {"agree": 8, "disagree": 1, "too_close_to_tell": 1}}}, "top_over_the_element_eV": {"count": 5, "mean": {"r²SCAN": 0.07, "PBEsol": 0.09, "RPBE": 0.07}, "r²SCAN's_range": [-0.26, 0.47], "r²SCAN's_standard_error": 0.15, "methods'_agreement_beyond_0.05_eV": {"on_each_member's_sign": {"agree": 4, "disagree": 0, "too_close_to_tell": 1}, "on_each_pair's_order": {"agree": 9, "disagree": 0, "too_close_to_tell": 1}}}}, "voids": [{"cell": 1, "solution_energy_eV": {"r²SCAN": -0.92, "PBEsol": -0.98, "RPBE": -0.89}, "barrier_eV": {"r²SCAN": 0.89, "PBEsol": 0.9, "RPBE": 0.84}, "top_over_the_element_eV": {"r²SCAN": -0.03, "PBEsol": -0.09, "RPBE": -0.05}, "end_over_start_eV": {"r²SCAN": 0.76, "PBEsol": 0.76, "RPBE": 0.71}, "log10_of_the_hop's_rate_per_s": {"100 °C": {"r²SCAN": 0.9, "PBEsol": 0.8, "RPBE": 1.6, "spread": 0.8}, "400 °C": {"r²SCAN": 6.5, "PBEsol": 6.4, "RPBE": 6.9, "spread": 0.5}}, "in_r²SCAN": {"start's_distance_from_the_void_Å": 0.5, "at_the_start": {"neighbours": {"Ru": {"count": 3, "shortest_Å": 2.08, "mean_Å": 2.18}, "Ti": {"count": 5, "shortest_Å": 2.22, "mean_Å": 2.39}}, "charge_e": -0.98, "volume_Å³": 10.5, "moment_μB": 0.0, "atoms_near": "Ru 0.16 -1.95 -0.70; Ru 2.15 0.00 -0.09; Ti -1.79 -0.86 0.99; Ti 0.36 1.13 1.93; Ru -1.71 -0.05 -1.55; Ti -0.81 2.17 -0.62; Ti 0.82 0.16 -2.28; Ti 0.97 -1.65 1.82; Ru 1.35 2.55 -1.91; Ru -1.61 2.54 1.87"}, "host_atoms_displaced_over_1_Å_at_the_start": {}, "rise_in_the_cell's_pressure_on_insertion_GPa": 0.69, "estimated_change_at_a_relaxed_volume_eV": {"solution_energy": -0.01, "barrier": -0.01}, "at_the_top": {"neighbours": {"Ru": {"count": 2, "shortest_Å": 2.07, "mean_Å": 2.07}, "Ti": {"count": 4, "shortest_Å": 2.17, "mean_Å": 2.25}}, "charge_e": -0.93, "volume_Å³": 10.9, "moment_μB": 0.0, "atoms_near": "Ru -0.28 -0.77 -1.90; Ru -0.10 1.66 1.25; Ti -0.21 -2.08 0.59; Ti -2.12 0.73 -0.38; Ti 0.59 1.75 -1.32; Ti 1.99 0.10 1.12; Ti -1.16 -0.34 2.70; Ru 1.70 -2.62 -1.00; Ti 2.29 -0.61 -2.45; Ru -3.05 -1.21 1.10; Ru 2.49 2.57 0.19"}, "moving_most_across_the_top": "the guest", "at_the_end": {"neighbours": {"Ru": {"count": 2, "shortest_Å": 2.09, "mean_Å": 2.13}, "Ti": {"count": 5, "shortest_Å": 2.16, "mean_Å": 2.29}}, "charge_e": -1.08, "volume_Å³": 11.1, "moment_μB": 0.0}, "jump_Å": 2.02, "neighbours_left_behind": 4, "other_atoms_that_moved_over_1_Å": [], "band": [[0.0, 0.0], [0.1, 0.16], [0.1, 0.36], [0.8, 0.74], [1.1, 0.78], [1.5, 0.86], [1.8, 0.98], [2.0, 0.86]], "other_bands'_tops_eV": ["0.98", "0.98", "1.69", "1.46 (unfinished)", "1.60 (unfinished)"], "moved_with_spin": false, "rise_in_the_cell's_pressure_from_start_to_top_GPa": 0.26}}, {"cell": 1, "solution_energy_eV": {"r²SCAN": -0.29, "PBEsol": -0.3, "RPBE": -0.27}, "barrier_eV": {"r²SCAN": 0.66, "PBEsol": 0.7, "RPBE": 0.6}, "top_over_the_element_eV": {"r²SCAN": 0.37, "PBEsol": 0.4, "RPBE": 0.33}, "end_over_start_eV": {"r²SCAN": 0.31, "PBEsol": 0.34, "RPBE": 0.27}, "log10_of_the_hop's_rate_per_s": {"100 °C": {"r²SCAN": 4.0, "PBEsol": 3.4, "RPBE": 4.8, "spread": 1.4}, "400 °C": {"r²SCAN": 8.2, "PBEsol": 7.9, "RPBE": 8.7, "spread": 0.8}}, "in_r²SCAN": {"start's_distance_from_the_void_Å": 0.7, "at_the_start": {"neighbours": {"Ru": {"count": 2, "shortest_Å": 2.08, "mean_Å": 2.14}, "Ti": {"count": 5, "shortest_Å": 2.16, "mean_Å": 2.29}}, "charge_e": -1.2, "volume_Å³": 11.2, "moment_μB": 0.0, "atoms_near": "Ru 1.42 1.52 -0.07; Ti 1.38 -1.34 0.97; Ru -0.50 -1.91 -0.98; Ti -1.72 0.93 -1.11; Ti -1.71 -0.90 1.20; Ti 0.77 -0.09 -2.22; Ti 0.12 1.15 2.12; Ru -0.74 3.08 0.12; Ru 0.25 2.33 -2.38; Ru -2.41 1.44 1.93"}, "host_atoms_displaced_over_1_Å_at_the_start": {}, "rise_in_the_cell's_pressure_on_insertion_GPa": 0.83, "estimated_change_at_a_relaxed_volume_eV": {"solution_energy": -0.01, "barrier": -0.01}, "at_the_top": {"neighbours": {"Ru": {"count": 4, "shortest_Å": 2.02, "mean_Å": 2.19}, "Ti": {"count": 3, "shortest_Å": 2.19, "mean_Å": 2.4}}, "charge_e": -0.53, "volume_Å³": 9.2, "moment_μB": 0.0, "atoms_near": "Ru 0.04 1.65 -1.16; Ru -1.68 -0.25 1.10; Ru 1.89 -0.37 -0.91; Ti 1.21 -0.44 1.77; Ti -0.90 -0.81 -2.03; Ru -0.18 2.08 1.53; Ti -0.83 -2.50 0.31; Ru -2.74 0.96 -1.12; Ti 2.72 1.92 0.92; Ti 2.04 -2.85 -0.11; Ru -3.01 -1.78 -0.76"}, "moving_most_across_the_top": "the guest", "at_the_end": {"neighbours": {"Ru": {"count": 5, "shortest_Å": 2.04, "mean_Å": 2.22}, "Ti": {"count": 2, "shortest_Å": 2.34, "mean_Å": 2.34}}, "charge_e": -0.48, "volume_Å³": 8.7, "moment_μB": 0.0}, "jump_Å": 2.69, "neighbours_left_behind": 4, "other_atoms_that_moved_over_1_Å": ["Ru 1.4", "Ru 1.0"], "band": [[0.0, 0.0], [0.5, 0.16], [1.1, 0.39], [1.6, 0.54], [2.1], [2.4, 0.7], [2.7, 0.61], [2.7, 0.48], [2.7, 0.32]], "other_bands'_tops_eV": ["0.83", "0.83", "0.83", "0.83 (unfinished)", "1.02 (unfinished)"], "moved_with_spin": false, "rise_in_the_cell's_pressure_from_start_to_top_GPa": 0.29}}, {"cell": 2, "solution_energy_eV": {"r²SCAN": -1.18, "PBEsol": -1.36, "RPBE": -1.15}, "barrier_eV": {"r²SCAN": 0.96, "PBEsol": 1.2, "RPBE": 0.99}, "top_over_the_element_eV": {"r²SCAN": -0.22, "PBEsol": -0.16, "RPBE": -0.16}, "end_over_start_eV": {"r²SCAN": 0.44, "PBEsol": 0.66, "RPBE": 0.44}, "log10_of_the_hop's_rate_per_s": {"100 °C": {"r²SCAN": 0.0, "PBEsol": -3.3, "RPBE": -0.4, "spread": 3.3}, "400 °C": {"r²SCAN": 6.0, "PBEsol": 4.2, "RPBE": 5.8, "spread": 1.8}}, "host_settled_in_another_run_by_eV": {"r²SCAN": 0.67}, "in_r²SCAN": {"start's_distance_from_the_void_Å": 0.5, "at_the_start": {"neighbours": {"Ru": {"count": 4, "shortest_Å": 2.18, "mean_Å": 2.23}, "Ti": {"count": 4, "shortest_Å": 2.32, "mean_Å": 2.37}}, "charge_e": -0.93, "volume_Å³": 10.3, "moment_μB": 0.0, "atoms_near": "Ru -2.04 0.69 -0.39; Ru 2.06 0.57 -0.50; Ru 0.56 0.99 1.95; Ru 0.27 0.52 -2.21; Ti -1.44 -0.86 1.61; Ti 1.41 -1.47 1.13; Ti -0.30 -2.06 -1.21; Ti 0.01 2.44 -0.01; Ti -3.20 -1.54 -0.55; Ru -1.82 -0.88 -2.98"}, "host_atoms_displaced_over_1_Å_at_the_start": {"Ru": 1}, "rise_in_the_cell's_pressure_on_insertion_GPa": 0.24, "estimated_change_at_a_relaxed_volume_eV": {"solution_energy": 0.0, "barrier": -0.01}, "at_the_top": {"neighbours": {"Ru": {"count": 4, "shortest_Å": 2.03, "mean_Å": 2.11}, "Ti": {"count": 3, "shortest_Å": 2.43, "mean_Å": 2.53}}, "charge_e": -0.49, "volume_Å³": 9.1, "moment_μB": 0.0, "atoms_near": "Ru -0.91 1.37 1.19; Ru 1.91 -0.69 0.24; Ru -0.08 -1.02 -1.83; Ru 0.78 1.70 -1.27; Ti -1.84 0.92 -1.29; Ti -1.88 -1.50 0.49; Ti 0.02 -0.86 2.57; Ti 1.03 -2.81 -0.15; Ti 1.48 2.38 1.10"}, "moving_most_across_the_top": "Ru, 2.0 Å from the guest", "at_the_end": {"neighbours": {"Ru": {"count": 4, "shortest_Å": 1.99, "mean_Å": 2.04}, "Ti": {"count": 2, "shortest_Å": 2.21, "mean_Å": 2.29}}, "charge_e": -0.45, "volume_Å³": 8.1, "moment_μB": 0.0}, "jump_Å": 2.31, "neighbours_left_behind": 6, "other_atoms_that_moved_over_1_Å": ["Ru 2.0", "Ru 1.0"], "band": [[0.0, 0.0], [0.0, 0.35], [0.9, 0.54], [1.2], [1.6, 0.51], [1.9, 1.0], [2.3, 0.59]], "other_bands'_tops_eV": ["1.29", "1.32", "0.80 (to no well)", "1.50 (unfinished)"], "proposed_paths_that_gave_no_band": 1, "moved_with_spin": false, "rise_in_the_cell's_pressure_from_start_to_top_GPa": 0.42}}, {"cell": 2, "no_barrier": "The cell has largely crystallised around this guest, so this place gives no value."}, {"cell": 3, "solution_energy_eV": {"r²SCAN": -1.09, "PBEsol": -1.15, "RPBE": -0.94}, "barrier_eV": {"r²SCAN": 0.83, "PBEsol": 0.96, "RPBE": 0.77}, "top_over_the_element_eV": {"r²SCAN": -0.26, "PBEsol": -0.18, "RPBE": -0.18}, "end_over_start_eV": {"r²SCAN": 0.5, "PBEsol": 0.51, "RPBE": 0.4}, "log10_of_the_hop's_rate_per_s": {"100 °C": {"r²SCAN": 1.7, "PBEsol": -0.1, "RPBE": 2.6, "spread": 2.7}, "400 °C": {"r²SCAN": 7.0, "PBEsol": 5.9, "RPBE": 7.4, "spread": 1.5}}, "host_settled_by_eV": {"r²SCAN": 0.29}, "in_r²SCAN": {"start's_distance_from_the_void_Å": 0.4, "at_the_start": {"neighbours": {"Ru": {"count": 4, "shortest_Å": 2.22, "mean_Å": 2.43}, "Ti": {"count": 5, "shortest_Å": 2.37, "mean_Å": 2.4}}, "charge_e": -1.03, "volume_Å³": 10.9, "moment_μB": 0.0, "atoms_near": "Ru -0.92 -1.97 -0.44; Ti 0.56 -0.31 -2.29; Ti -0.74 2.22 0.44; Ti 2.10 1.17 0.14; Ti -2.15 -0.35 1.04; Ti 0.41 -1.48 1.87; Ru -1.74 0.63 -1.59; Ru 1.99 -1.35 -0.42; Ru 0.45 1.01 2.37; Ru 0.72 2.07 -1.76"}, "host_atoms_displaced_over_1_Å_at_the_start": {}, "rise_in_the_cell's_pressure_on_insertion_GPa": 0.32, "estimated_change_at_a_relaxed_volume_eV": {"solution_energy": 0.0, "barrier": -0.01}, "at_the_top": {"neighbours": {"Ru": {"count": 2, "shortest_Å": 2.0, "mean_Å": 2.03}, "Ti": {"count": 3, "shortest_Å": 2.31, "mean_Å": 2.38}}, "charge_e": -0.67, "volume_Å³": 11.5, "moment_μB": 0.0, "atoms_near": "Ru 0.32 -1.79 0.83; Ru -0.92 1.59 -0.94; Ti -1.37 0.29 1.85; Ti 1.60 1.00 -1.41; Ti -1.18 -1.06 -1.89; Ti 1.67 -2.00 -1.28; Ti 0.17 2.69 1.19; Ti 1.53 -0.33 2.59; Ru 2.99 -0.35 0.27; Ti -3.17 0.59 -0.20; Ti -2.21 -2.44 0.59; Ru 0.04 0.70 -3.51"}, "moving_most_across_the_top": "the guest", "at_the_end": {"neighbours": {"Ru": {"count": 2, "shortest_Å": 2.2, "mean_Å": 2.2}, "Ti": {"count": 6, "shortest_Å": 2.22, "mean_Å": 2.41}}, "charge_e": -1.31, "volume_Å³": 12.4, "moment_μB": 0.0}, "jump_Å": 2.36, "neighbours_left_behind": 5, "other_atoms_that_moved_over_1_Å": ["Ru 1.0"], "band": [[0.0, 0.0], [0.2, 0.26], [0.5, 0.64], [1.0, 0.7], [1.5, 0.84], [2.1, 0.66], [2.4, 0.53], [2.4, 0.62]], "band's_warnings": ["neb_end_point"], "other_bands'_tops_eV": ["0.84", "0.84", "1.47 (unfinished)"], "moved_with_spin": false, "rise_in_the_cell's_pressure_from_start_to_top_GPa": 0.64}}, {"cell": 3, "solution_energy_eV": {"r²SCAN": -0.14, "PBEsol": -0.21, "RPBE": -0.13}, "barrier_eV": {"r²SCAN": 0.61, "PBEsol": 0.67, "RPBE": 0.56}, "top_over_the_element_eV": {"r²SCAN": 0.47, "PBEsol": 0.46, "RPBE": 0.43}, "end_over_start_eV": {"r²SCAN": -0.37, "PBEsol": -0.31, "RPBE": -0.36}, "log10_of_the_hop's_rate_per_s": {"100 °C": {"r²SCAN": 4.7, "PBEsol": 3.8, "RPBE": 5.3, "spread": 1.5}, "400 °C": {"r²SCAN": 8.6, "PBEsol": 8.1, "RPBE": 8.9, "spread": 0.8}}, "host_settled_by_eV": {"r²SCAN": 0.29}, "in_r²SCAN": {"start's_distance_from_the_void_Å": 0.6, "at_the_start": {"neighbours": {"Ru": {"count": 3, "shortest_Å": 2.08, "mean_Å": 2.27}, "Ti": {"count": 5, "shortest_Å": 2.29, "mean_Å": 2.39}}, "charge_e": -1.09, "volume_Å³": 11.7, "moment_μB": 0.0, "atoms_near": "Ru -1.88 0.90 0.05; Ti 1.96 -0.13 -1.17; Ti 0.64 1.28 1.83; Ti -1.49 -1.64 -0.71; Ru -1.00 -1.01 1.87; Ru 0.55 2.26 -0.51; Ti -0.89 0.80 -2.18; Ti 1.02 -2.00 1.09; Ru 3.21 -0.46 1.00; Ru 1.84 -2.62 -1.30; Ru 1.21 0.97 -3.21"}, "host_atoms_displaced_over_1_Å_at_the_start": {}, "rise_in_the_cell's_pressure_on_insertion_GPa": 0.61, "estimated_change_at_a_relaxed_volume_eV": {"solution_energy": 0.0, "barrier": -0.01}, "at_the_top": {"neighbours": {"Ru": {"count": 2, "shortest_Å": 2.0, "mean_Å": 2.04}, "Ti": {"count": 4, "shortest_Å": 2.21, "mean_Å": 2.29}}, "charge_e": -0.99, "volume_Å³": 11.4, "moment_μB": 0.0, "atoms_near": "Ru 1.75 -0.91 -0.37; Ru -1.04 -1.77 0.37; Ti -2.16 0.46 -0.01; Ti 1.19 1.90 -0.14; Ti 0.76 -0.22 2.19; Ti -0.08 0.22 -2.35; Ru -1.39 0.68 2.63; Ti -1.77 -2.14 -1.81; Ti 1.04 -3.05 -1.17; Ru 1.07 -2.81 1.72; Ru 2.73 1.32 1.77; Ru -2.11 2.74 0.81"}, "moving_most_across_the_top": "the guest", "at_the_end": {"neighbours": {"Ru": {"count": 3, "shortest_Å": 1.99, "mean_Å": 2.12}, "Ti": {"count": 5, "shortest_Å": 2.36, "mean_Å": 2.51}}, "charge_e": -0.73, "volume_Å³": 10.6, "moment_μB": 0.0}, "jump_Å": 3.19, "neighbours_left_behind": 6, "other_atoms_that_moved_over_1_Å": [], "band": [[0.0, 0.0], [0.0, 0.08], [0.3, 0.23], [0.6, 0.44], [0.9, 0.7], [1.2, 0.56], [1.6, 0.64], [2.0], [2.6, 0.49], [3.1, 0.02], [3.2, -0.3]], "other_bands'_tops_eV": ["0.88", "0.97", "1.07", "0.86 (unfinished)", "0.87 (unfinished)"], "moved_with_spin": false, "rise_in_the_cell's_pressure_from_start_to_top_GPa": 0.36}}], "run_times": ["a search for paths on the learned potential PET-MAD-S 1.6 (101 atoms): 3,020 s on 16 vCPUs (AMD EPYC).", "r²SCAN relaxations and elastic bands in our DFT code, for a guest in a void, 20 runs (101 atoms): 33 to 217 s each on one H100.", "searches for saddles and their ends with a learned potential, and not DFT, 12 runs (101 atoms): 81 to 359 s each on one shared H100.", "searches for lower electronic states, and single points in r²SCAN, PBEsol and RPBE, in our DFT code, 11 runs (100 to 101 atoms): 37 to 128 s each on one H100.", "a search for paths on the learned potential PET-MAD-S 1.6, 2 runs (101 atoms): 1,935 to 1,994 s each on 4 vCPUs (AMD EPYC).", "r²SCAN relaxation of an element's crystal in our DFT code (12 atoms): 8 s on 8 vCPUs (AMD EPYC).", "PBEsol relaxation of an element's crystal in our DFT code (12 atoms): 7 s on 8 vCPUs (AMD EPYC).", "RPBE relaxation of an element's crystal in our DFT code (12 atoms): 7 s on 8 vCPUs (AMD EPYC).", "searches for lower electronic states, and single points in r²SCAN, PBEsol and RPBE, in our DFT code, 2 runs (100 atoms): 41 to 43 s each on one H200."]}